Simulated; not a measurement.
{"step": "NH3* + Cl* → NH2* + HCl*", "face": "RuAl(100)", "about": "Part of a network of reactions for the thermal atomic layer deposition of RuAl on itself. The slab was cut from the crystal at rev-vdW-DF2's lattice (a = 2.993 Å), and is 8.8 Å thick, with its lowest 57% of atoms held and Al outermost. In rev-vdW-DF2 it had the lowest surface energy of 8 endings of 5 low-index faces that aren't polar, each in its smallest cell, at chemical potentials midway between those of the film's equilibria with its two neighbouring solids. In rev-vdW-DF2's tests of this slab with Cl, CO and an adatom, a finer k-mesh than the energies' moved an energy of adsorption by up to 0.02 eV (0.9%), a wider cell (where the site was the same) by 0.02 eV (0.9%), and more held layers by 0.02 eV (1.2%), where the percentages are of those energies' mean size.", "method": "Plane-wave PAW DFT in our DFT code. rev-vdW-DF2 made the structures and vibrations, from starts that learned potentials proposed, and r²SCAN+rVV10, optB88-vdW and RPBE are single points on those structures. optB88-vdW is close kin to rev-vdW-DF2, so their agreement shows little, and RPBE has no dispersion, so it binds large fragments too weakly. A star marks what is adsorbed. Each fragment is alone in its cell on a clean face, where a film that grows is crowded and rough. Energies are electronic, with no zero-point energy unless they say so. The slab is Al48Ru36, with its lowest 48 atoms held, in a cell of 1.07 nm² by 27.5 Å, with a dipole correction. Its k-mesh is 2×2 shifted for structures and 3×3 for energies, which are extrapolated from a Gaussian smearing of 0.2 eV. Each energy had a search for lower electronic states. rev-vdW-DF2's also tested for a magnet, and the other methods have spin only where it found one. Wavenumbers are with the slab held still, so by the reduced mass the stretch of a bond to one of its atoms is too low, by up to about half where that atom is much the lighter. Reactants and products are each at their lowest found, and apart, from runs that aren't among those timed here. Atoms count as bonded within 1.22 times the sum of their covalent radii plus 0.1 Å, and hollows of different stacking aren't told apart.", "search": "The learned potential PET-MAD began 36 scans and 80 guesses with the bonds half made, and refined the lowest, which it also tried at 24 other places. Another learned potential climbed from 32 copies of the lowest tops. DFT tried 2 of the lowest paths, and a lower one may exist. Moves between sites and conformers are taken to be faster than the step. One calculator jumped between all these structures, which is the likely cause of any warning on its trajectory's energy.", "known_errors": ["Against 15 barriers of small molecules on Ru, Rh, Ir and NiAl, derived from measurements (three are those of functionals that match molecular beams, one of them RPBE), the mean absolute error was 0.41 eV (46% of the mean size) in rev-vdW-DF2, 0.50 (55%) in r²SCAN+rVV10, 0.35 (39%) in optB88-vdW and 0.16 (18%) in RPBE. On average rev-vdW-DF2 put the 7 from the gas 0.56 eV (77%) too low, the 5 splittings on the surface 0.29 eV (31%) too low and the 3 recombinations 0.28 eV (22%) too high. In rev-vdW-DF2, 29 differences between them of over 0.2 eV (0.87 on average) were 58% off, and 86% had the right sign. So rev-vdW-DF2 missed our pass mark (0.2 eV and 25%, with differences under 50% off and 85% right in sign). RPBE met it. Trends between faces are barely tested. No measured case had a halogen, a precursor or a large ligand, or was on Mo or a silicide.", "A random 162 steps were searched again on PET-MAD alone, about three times as hard and from another seed. In rev-vdW-DF2 its top was over 0.1 eV lower (about 14% of a typical barrier) in 24, and that much higher in 11. Only 10 of the lower ones were converged saddles that lead to the products, and those were at most 0.5 eV lower.", "As a test of the program alone, VASP made r²SCAN+rVV10 single points on the same structures for 1099 steps of smaller fragments without spin. Its barriers differed from our DFT code's by a mean 0.004 eV (0.6% of their mean size), and by at most 0.03."], "outcome": "The top is a saddle that was converged on DFT's forces, with a negative curvature along its mode. DFT relaxations from its two sides gave the structures before and after it. Those could stop at 0.05 eV/Å, so either may be a shelf and no true minimum.", "top_above_the_reactants_eV": {"rev-vdW-DF2": 1.65, "r²SCAN+rVV10": 1.78, "optB88-vdW": 1.66, "RPBE": 1.69, "range": "0.13 eV, 8% of their mean size (0.13 eV without RPBE)"}, "reaction_energy_eV": {"rev-vdW-DF2": 1.45, "r²SCAN+rVV10": 1.58, "optB88-vdW": 1.47, "RPBE": 1.47, "range": "0.13 eV, 9% of their mean size (0.13 eV without RPBE)", "signs": "agree"}, "rates": {"about": "By transition-state theory, at kT/h over the highest in free energy of the top and the two sides, with no tunnelling, diffusion or count of equivalent paths. Where two fragments meet, a constant is per site, and is to be multiplied by both coverages. The adsorbate's atoms vibrate harmonically on a rigid slab, with imaginary modes and those under 50 cm⁻¹ raised to that, which understates the entropy of what is loosely bound.", "°C": [200, 300, 400], "forward": {"rev-vdW-DF2_zero_point_change_to_the_top_eV": -0.15, "rev-vdW-DF2_prefactor_over_the_top_at_300_°C_per_s": "1.5e+12", "log10_rate_constant_per_s": {"rev-vdW-DF2": [-3.8, -1.0, 1.0], "r²SCAN+rVV10": [-5.2, -2.1, 0.0], "optB88-vdW": [-3.9, -1.1, 0.9], "RPBE": [-4.2, -1.3, 0.7], "range": [1.4, 1.1, 1.0], "range_without_RPBE": [1.4, 1.1, 1.0]}}, "backward": {"rev-vdW-DF2_zero_point_change_to_the_top_eV": 0.01, "rev-vdW-DF2_prefactor_over_the_top_at_300_°C_per_s": "3.7e+12", "log10_rate_constant_per_s": {"rev-vdW-DF2": [10.4, 10.8, 11.1], "r²SCAN+rVV10": [10.4, 10.8, 11.1], "optB88-vdW": [10.5, 10.9, 11.1], "RPBE": [10.2, 10.6, 10.9], "range": [0.3, 0.3, 0.2], "range_without_RPBE": [0.1, 0.1, 0.0]}}}, "in_rev-vdW-DF2": {"apart": {"NH3*": "N to 1 Al", "Cl*": "Cl to 1 Al", "HCl*": "no bond to the slab", "NH2*": "N to 2 Al"}, "along_the_path": {"before": {"eV_against_the_top_on_the_structures_mesh": -2.02, "parting_N1–H4_Å": 1.04, "forming_H4–Cl5_Å": 2.2, "bonded": "N to 1 Al; Cl to 1 Al"}, "top": {"eV_against_the_top_on_the_structures_mesh": 0.0, "parting_N1–H4_Å": 1.97, "forming_H4–Cl5_Å": 1.34, "bonded": "N to 2 Al"}, "after": {"eV_against_the_top_on_the_structures_mesh": -0.26, "parting_N1–H4_Å": 3.43, "forming_H4–Cl5_Å": 1.41, "bonded": "N to 2 Al"}}, "at_the_top": {"bonds_to_the_slab_Å": {"N1–Al(s)": [1.96, 2.5]}, "own_bonds_Å": {"N1–H2": 1.02, "N1–H3": 1.02, "H4–Cl5": 1.34}, "bader_charge_e": -0.9, "bader_charges_e": {"N1": -1.47, "H2": 0.34, "H3": 0.34, "H4": 0.31, "Cl5": -0.42}, "work_function_eV": {"clean": 3.36, "with_it": 3.49}, "largest_move_of_a_slab_atom_Å": 0.16, "wavenumbers_cm-1": "161i 34 50 80 168 416 478 543 553 708 764 1485 2184 3335 3438", "structure_Å": "N1 0.00 0.00 1.83; H2 0.59 0.61 2.40; H3 -0.34 -0.78 2.41; H4 -1.50 1.00 2.61; Cl5 -2.53 1.69 3.14; Al(s) -0.81 0.54 0.13; Al(s) 1.49 -1.00 0.08"}}, "notes_on_the_results": {"doubts": ["The minimum just before the top, with the reactants side by side, lies 0.37 eV below them apart, so the barrier from there is that much higher."]}, "run_times": ["a search for a fragment's poses with the learned potential PET-MAD (88 atoms): 112 s on 16 vCPUs (AMD EPYC).", "a search for a step's saddles with the learned potential PET-MAD (89 atoms): 3,084 s on 16 vCPUs (AMD EPYC).", "rev-vdW-DF2 search for a saddle and its ends in our DFT code, with the learned potential PET-MAD choosing the steps, 2 runs (89 atoms): 382 to 459 s each on 16 vCPUs (AMD EPYC).", "rev-vdW-DF2 relaxation of a slab in our DFT code (84 atoms): 28 s on 16 vCPUs (AMD EPYC).", "rev-vdW-DF2 single point on a slab in our DFT code, with a search for lower electronic states, 3 runs (84 to 89 atoms): 16 to 305 s each on 16 vCPUs (AMD EPYC).", "r²SCAN+rVV10 single point on a slab in our DFT code, with a search for lower electronic states, 2 runs (84 to 89 atoms): 105 to 159 s each on 16 vCPUs (AMD EPYC).", "optB88-vdW single point on a slab in our DFT code, with a search for lower electronic states, 2 runs (84 to 89 atoms): 30 to 63 s each on 16 vCPUs (AMD EPYC).", "RPBE single point on a slab in our DFT code, with a search for lower electronic states, 2 runs (84 to 89 atoms): 25 to 47 s each on 16 vCPUs (AMD EPYC).", "searches for saddles and their ends with a learned potential, and not DFT (89 atoms): 24 s on one shared H100.", "rev-vdW-DF2 force constants of an adsorbate by finite differences in our DFT code (89 atoms): 566 s on 16 vCPUs (AMD EPYC)."]}